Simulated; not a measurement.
{"formula": "CaMgSi2O6", "space_group": "C2/c", "property": "point defect", "of": {"defect": "O vacancy", "site": ["O", "8f", 0.1382, 0.2505, 0.6798]}, "method": {"name": "r²SCAN supercell at one k-point, searched from several starting structures in PBEsol, corrected for its size, and set against HSE06's band edges", "program": "VASP 6.6.1, with our DFT code for the band edges and the permittivity, and pydefect 0.10.1 for the correction", "known_error": "Seven anion vacancies' levels were 0.6 eV from measured ones on average; formation energies were 0.5 eV off for Schottky and Frenkel pairs, nearly all in halides, and a like calculation of neutral oxygen vacancies was 0.8 eV off."}, "notes": ["The remaining notes are on the crystal's structure and ground state.", "The gap in r²SCAN is typically 20 to 30% too narrow, by our tests."], "caution": "Some of these results are doubtful; see the notes after them.", "structure": {"cell": {"a": 9.759, "b": 8.907, "c": 5.26, "beta": 105.98}, "sites": [["Ca", "4e", 0, 0.1993, 0.25], ["Mg", "4e", 0, 0.5913, 0.25], ["Si", "8f", 0.2136, 0.0935, 0.7691], ["O", "8f", 0.1157, 0.4123, 0.1425], ["O", "8f", 0.1382, 0.2505, 0.6798], ["O", "8f", 0.1494, 0.0174, 0.0028]], "relaxed_in": "r²SCAN", "starting_structure": "a measured one from the Crystallography Open Database"}, "values": {"host_band_gap_eV": 7.01, "stable_charges": [2, 0], "further_charges_may_be_stable": true, "transition_levels": [{"charges": "+2/0", "above_valence_band_eV": 3.61, "below_conduction_band_eV": 3.4}], "formation_energy_with_fermi_level_at_valence_band_top_eV": {"+2": -5.94, "+1": -1.84, "0": 1.27}, "formation_energy_with_fermi_level_in_mid_gap_eV": 1.07, "growth_for_these_energies": {"favours_the_defect": "most", "chemical_potentials_from_elements_at_0_K_eV": {"O": -4.71}, "in_equilibrium_with": ["elemental Si", "solid CaMgSiO₄ from the Materials Project"]}, "opposite_growth": {"chemical_potentials_from_elements_at_0_K_eV": {"O": -1.1}, "in_equilibrium_with": ["O₂ gas at 1000 K and 1 bar"], "adds_to_formation_energy_eV": 3.61}, "capture_of_a_carrier": {"charge_before": 1, "captures": "electron", "zero_phonon_line_eV": 3.9, "relaxation_energy_eV": 1.55, "mean_phonon_energy_meV": 73, "huang_rhys_factor": 21.2, "classical_barrier_to_nonradiative_capture_eV": 0.89, "emission_peak_if_radiative_eV": 2.35, "emission_width_at_300_K_eV": 0.84}}, "ground_state": {"method": "r²SCAN", "program": "our DFT code", "energy_above_hull_meV_per_atom": 0, "magnetic_order": "none"}, "notes_on_the_results": {"notes": ["Charges from +2 to 0 were calculated, in a supercell of 80 atoms whose images lie 9.8 Å apart. There, at one mean-value k-point, away from Γ, VASP relaxed eight defect structures with PBEsol, and then, with r²SCAN, the best at each charge that the defect held. A relaxation stops, often at its first step in the second functional, once it is predicted to gain under 4 meV more in the first or 8 meV in the second, and that gain is counted. One that runs out of steps may have up to 50 meV left. The size correction (after Kumagai and Oba) uses a static permittivity of 7.3 to 9.5 by axis. Of three sites it is on the one that is lowest at a charge of +2, by 0.40 and 2.68 eV in PBEsol. Its other charges were started only there, and on another site its levels may differ.", "Aligned by the mean electrostatic potential, HSE06's valence-band top lies 0.84 eV below r²SCAN's, and its conduction-band bottom 0.22 eV above r²SCAN's, whose gap is 5.95 eV with the supercell's settings. Unless it is said below, a deep level stays put while those edges move, so its depth changes by that edge's shift.", "The level (+2/0) takes more than one electron at once (negative U), and there the charge +1 lies 0.49 eV higher.", "At a charge of +2, one Si atom nearby moves 1.2 Å away from the site, and then has 4 O at 1.58 to 1.72 Å. At a charge of 0, its nearest Si (at first 1.59 Å away) moves about 0.2 Å inwards.", "At a charge of +1 the defect can capture an electron from the conduction-band bottom, which frees 3.90 eV. The atoms then move, by 2.3 amu^½ Å in mass-weighted distance, and give 1.55 eV to phonons, so the emission peaks at 2.35 eV. Of that relaxation, 0.46 eV is the correction for the cell's size, mostly for the ions' polarisation beyond it. The motion and its forces are only those within the cell. By the forces that set off that motion, the phonons' mean energy is 73 meV, and so the Huang–Rhys factor is 21. That makes the band 0.79 eV wide at half its height in the cold, and 0.84 eV at 300 K. The two states' parabolas cross 0.89 eV up, which is the classical barrier to capture without light. Any error in HSE06's gap passes into these energies. This capture is at the level (+1/0), 3.11 eV above the valence-band top and 3.90 eV below the conduction-band bottom. That isn't among the levels above, since the state at a charge of +1 misses being stable by 0.49 eV where it comes nearest. In that state, with one unpaired electron and 46% of the atoms' spin on one Si, its nearest Si (at first 1.59 Å away) moves about 0.1 Å outwards. Stiff modes rule the phonons' mean energy, so the Huang–Rhys factor is a lower bound. In our tests in GaN, this method's emission peaks were 0.15 to 0.9 eV too low.", "No run was made at a negative charge, since the search stops where PBEsol shows no level of the defect's own for more electrons, so such a state isn't ruled out.", "O₂ is taken as no richer than at 1000 K and 1 bar, and all else is at 0 K. With the Fermi level less than 2.97 eV above the valence-band top its energy is below zero, so it would form until it had pushed the Fermi level back.", "Only the nearest neighbours are listed, so longer bonds may be left out. HSE06 often makes so wide a gap too narrow, by a few tenths of an eV or, in the widest, by over 2 eV, so levels may lie further from one edge or both than is given, and one just inside the true gap may be missed. The edges' error also passes into the formation energies of charged states, and of those with a shallow or localised carrier.", "The remaining notes are on the crystal's structure and ground state.", "Learned potentials relaxed some other structures of this formula and put them higher, and DFT didn't calculate them, so one may still be lower."]}, "run_times": {"this_property": ["Our DFT code, r²SCAN single point (20 atoms, 45 k-points): 6 s on 4 vCPUs (AMD EPYC).", "Our DFT code, HSE06 single point (20 atoms, 30 k-points): 35 s on 16 vCPUs (AMD EPYC).", "Our DFT code, r²SCAN single point with band energies (20 atoms, 90 k-points, bands at 4 k-points): 21 s on 4 vCPUs (AMD EPYC).", "Our DFT code, r²SCAN DFPT Γ-point phonons, permittivity and Born charges with their ground state (20 atoms, 45 k-points, further k-points of its own for the field's response): 82 s on 16 vCPUs (Intel Xeon).", "pydefect, finite-size charge corrections, 9 runs: 2 to 3 s each on 4 vCPUs, summing to 21 s.", "Its runs, timed or not, include those on the perfect crystal, and any on an element, but not those behind its hull of competing phases."]}}